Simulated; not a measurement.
{"formula": "KZnBe3F9", "space_group": "P-6c2", "property": "lattice thermal conductivity", "of": {"temperature_K": 300}, "method": {"name": "the phonons' Boltzmann equation with three-phonon, four-phonon and isotope scattering, and wave-like tunnelling between branches, on forces from r²SCAN", "program": "The DFT code, phono3py 4.13 and FourPhonon 1.3, with our own scripts for the force constants", "known_error": "In our test of r²SCAN near 300 K on 7 crystals with such strongly damped phonons, it was typically a factor of 1.4 from the measured value, and mostly too low."}, "notes": ["The conductivity is a mean over directions, for the perfect lattice as it is at 0 K, whether or not that survives to this temperature.", "The force constants were fitted to the forces in 50 randomly displaced supercells, with Born charges found by perturbation theory with r²SCAN.", "The strongest bonds set the cubic forces' share, which says little of a loosely held atom.", "The carriers' medians are weighted by the heat that each mode carries, and that of the free path needn't be the product of the other two. These medians follow whichever modes still carry the heat, so more scattering can raise them.", "Branches are counted from the lowest at each wavevector.", "The phonons' mesh has 245 wavevectors, and a listed mode's share of the heat is that of all its equivalent wavevectors together. The modes nearest Γ also stand for the longer waves that the mesh misses, so their shares, and those of the lowest frequencies, depend on the mesh. The four-phonon rates are sampled at random, so the lifetime and share of a mode that is scattered mostly that way can be far off.", "Tunnelling between branches is in the conductivity, and is left out of the shares of the heat and of the medians.", "An element's sites are numbered in the order in which the structure lists them.", "Wavevectors q are in the reciprocal axes of the conventional cell.", "The remaining notes are on the crystal's structure and ground state.", "The gap of a halide in r²SCAN is typically 25 to 35% too narrow, by our tests."], "caution": "Some of these results are doubtful; see the notes after them.", "structure": {"cell": {"a": 6.566, "c": 9.635}, "sites": [["K", "2a", 0, 0, 0], ["Zn", "2c", "1/3", "2/3", 0], ["Be", "6k", 0.4475, 0.0555, 0.25], ["F", "6k", 0.4237, 0.2833, 0.25], ["F", "12l", 0.0822, 0.4094, 0.1182]], "relaxed_in": "r²SCAN", "starting_structure": "a measured one from the Crystallography Open Database"}, "values": {"conductivity_W_per_m_K": 1.4, "conductivity_by_axis_W_per_m_K": {"a": 1.2, "b": 1.2, "c": 1.6}, "isotopically_pure_conductivity_W_per_m_K": 1.4, "conductivity_in_100_nm_grains_W_per_m_K": 1.2, "conductivity_by_axis_within_one_100_nm_grain_W_per_m_K": {"a": 1.1, "b": 1.1, "c": 1.5}, "frequency_below_which_heat_is_carried_in_100_nm_grains_cm-1": {"50%": 55, "90%": 296}, "percent_of_heat_by_the_lowest_three_branches_in_100_nm_grains": 57, "lattice_thermal_diffusivity_mm2_per_s": 0.56, "isochoric_heat_capacity_MJ_per_m3_K": 2.4, "heat_carriers": {"median_free_path_nm": 9.1, "median_speed_km_per_s": 2.6, "median_lifetime_ps": 3.3, "percent_of_heat_capacity_that_carries_half_the_heat": 0.61}, "frequency_below_which_heat_is_carried_cm-1": {"50%": 45, "90%": 248}, "percent_of_heat_by_frequency_cm-1": {"0 to 50": 54, "50 to 100": 22, "100 to 150": 7, "150 to 200": 2, "200 to 250": 4, "250 to 300": 1, "300 to 350": 0, "350 to 400": 3, "400 to 450": 1, "over 450": 5}, "percent_of_heat_by_branch": {"1": 22, "2": 21, "3": 20, "4": 3, "5": 3, "6": 2, "7 to 84": 29}, "modes_that_carry_the_most_heat": [{"branch": 1, "at": "q = (1/7, 0, 1/5)", "equivalent_wavevectors": 12, "frequency_cm-1": 30, "speed_km_per_s": 2.6, "lifetime_ps": 12, "percent_of_heat": 8.6}, {"branch": 3, "at": "q = (1/7, 0, 0)", "equivalent_wavevectors": 6, "frequency_cm-1": 45, "speed_km_per_s": 5.2, "lifetime_ps": 4.8, "percent_of_heat": 8.4}, {"branch": 2, "at": "q = (1/7, 0, 0)", "equivalent_wavevectors": 6, "frequency_cm-1": 24, "speed_km_per_s": 2.8, "lifetime_ps": 12, "percent_of_heat": 6.2}, {"branch": 2, "at": "q = (1/7, 0, 1/5)", "equivalent_wavevectors": 12, "frequency_cm-1": 31, "speed_km_per_s": 2.6, "lifetime_ps": 7.1, "percent_of_heat": 5.3}, {"branch": 3, "at": "q = (1/7, 0, 1/5)", "equivalent_wavevectors": 12, "frequency_cm-1": 57, "speed_km_per_s": 4.4, "lifetime_ps": 2.1, "percent_of_heat": 4.4}, {"branch": 1, "at": "q = (1/7, 0, 0)", "equivalent_wavevectors": 6, "frequency_cm-1": 23, "speed_km_per_s": 2.6, "lifetime_ps": 9.8, "percent_of_heat": 4.3}, {"branch": 3, "at": "q = (0, 0, 1/5)", "equivalent_wavevectors": 2, "frequency_cm-1": 38, "speed_km_per_s": 5.4, "lifetime_ps": 6.8, "percent_of_heat": 3.8}, {"branch": 2, "at": "q = (1/7, 0, 2/5)", "equivalent_wavevectors": 12, "frequency_cm-1": 46, "speed_km_per_s": 2.5, "lifetime_ps": 4.8, "percent_of_heat": 2.5}], "heat_capacity_weighted_anharmonic_linewidth_percent_of_frequency": 6.1, "cubic_forces_at_classical_thermal_displacements_percent_of_harmonic": 20, "four_phonon_percent_of_heat_carrying_phonons_scattering": 22, "tunnelling_percent_of_conductivity": 40}, "ground_state": {"method": "r²SCAN", "program": "dft", "energy_above_hull_meV_per_atom": 0, "magnetic_order": "none"}, "notes_on_the_results": {"notes": ["The conductivity would be 22% higher without four-phonon scattering, and unchanged in the relaxation-time approximation.", "Our own correction for the longest sound waves, which phono3py's mesh samples poorly, gives 11% of the conductivity.", "The grains' walls are taken to scatter every phonon. The conductivity in grains includes 0.54 W/(m K) of tunnelling, which was calculated again with the walls' scattering added to the modes' widths. The values by axis within one grain include tunnelling.", "Tunnelling isn't calculated again for the mean values without four-phonon scattering and with one isotope of each element, but is held at 0.54 W/(m K).", "By the fitted force constants, the lowest optical mode at Γ is 71 cm⁻¹, with 84% of its kinetic energy on F (82% on F2) and 13% on K; and the lowest mode of the waves that double the cell, at M, is 30 cm⁻¹, with 56% of its kinetic energy on F (46% on F2) and 38% on K. Under 40 cm⁻¹ the fit can be off by tens of cm⁻¹, and can hide a weak instability. A mode can be low because its atoms are heavy, so these shares needn't show which atom is held most loosely.", "At 300 K its phonons are strongly damped. Heat then also shifts their frequencies, which is left out, and can change the value by a third or more.", "A separate calculation of its harmonic spectrum, by frozen waves, found no imaginary mode at its own wavevectors."]}, "run_times": {"this_property": ["Drawing of randomly displaced supercells: 3 s on 4 vCPUs (AMD EPYC).", "r²SCAN single point, 50 runs: from 8 s (112 atoms, 2 k-points) to 32 s (140 atoms, 6 k-points) on 16 vCPUs (AMD EPYC), summing to 12 min.", "r²SCAN single point, 4 runs: from 13 s (84 atoms, 2 k-points) to 16 s (112 atoms, 1 k-point) on 4 vCPUs (AMD EPYC), summing to 60 s.", "r²SCAN DFPT permittivity and Born charges with their ground state (28 atoms, 48 k-points, further k-points of its own for the field's response): 15 s on 16 vCPUs (AMD EPYC).", "phono3py and FourPhonon, phonon Boltzmann transport with three-phonon scattering and randomly sampled four-phonon processes, after a fit of force constants to given forces (28 atoms, 245 three-phonon q-points): 5.7 min on 16 vCPUs (AMD EPYC).", "Together these used 4.7 vCPU-hours."]}}